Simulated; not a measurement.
{"formula": "Be2Ge2AsP3", "space_group": "C2", "property": "point defect", "of": {"defect": "O on P's site", "site": ["P", "2b", 0, 0.7838, 0.5]}, "method": {"name": "r²SCAN supercell at one k-point, searched from several starting structures in PBEsol, corrected for its size, and set against HSE06's band edges", "program": "VASP 6.6.1, with our DFT code for the band edges and the permittivity, and pydefect 0.10.1 for the correction", "known_error": "Twenty donors' levels were 0.15 eV from measured ones on average, but the seven deeper than 0.1 eV were 0.4 off and the worst 1.4; formation energies were 0.5 eV off for Schottky and Frenkel pairs, nearly all in halides, and a like calculation of neutral oxygen vacancies was 0.8 eV off."}, "notes": ["O₂ is taken as no richer than at 1000 K and 1 bar, and all else is at 0 K."], "caution": "Some of these results are doubtful; see the notes after them.", "structure": {"cell": {"a": 11.739, "b": 5.235, "c": 5.241, "beta": 116.47}, "sites": [["Be", "4c", 0.1283, 0, 0.87], ["Ge", "4c", 0.1265, 0.513, 0.3815], ["As", "2a", 0, 0.2265, 0], ["P", "2b", 0, 0.7838, 0.5], ["P", "4c", 0.2499, 0.2571, 0.7739]], "relaxed_in": "r²SCAN", "starting_structure": "a calculated one from the Open Quantum Materials Database"}, "values": {"host_band_gap_eV": 1.48, "stable_charges": [1, 0, -1], "transition_levels": [{"charges": "+1/0", "above_valence_band_eV": 0.23, "below_conduction_band_eV": 1.25}, {"charges": "0/-1", "above_valence_band_eV": 0.87, "below_conduction_band_eV": 0.61}], "formation_energy_with_fermi_level_at_valence_band_top_eV": {"+1": 3.42, "0": 3.66, "-1": 4.53, "-2": 6.19, "-3": 8.0}, "formation_energy_with_fermi_level_in_mid_gap_eV": 3.66, "growth_for_these_energies": {"favours_the_defect": "most", "chemical_potentials_from_elements_at_0_K_eV": {"O": -5.17, "P": -0.27}, "in_equilibrium_with": ["solid BeGeAs₂ from the Materials Project", "solid BeGeP₂ from the Materials Project", "solid GeAs from the Materials Project", "solid BeO from the Materials Project"]}, "unpaired_electrons": {"+1": 0, "0": 1, "-1": 0}, "capture_of_a_carrier": {"charge_before": -1, "captures": "hole", "zero_phonon_line_eV": 0.87, "relaxation_energy_eV": 0.29, "mean_phonon_energy_meV": 33, "huang_rhys_factor": null, "classical_barrier_to_nonradiative_capture_eV": 0.28, "emission_peak_if_radiative_eV": 0.58, "emission_width_at_300_K_eV": 0.31}}, "ground_state": {"method": "r²SCAN", "program": "our DFT code", "energy_above_hull_meV_per_atom": 4, "magnetic_order": "none"}, "notes_on_the_results": {"notes": ["Charges from +1 to −3 were calculated, in a supercell of 48 atoms whose images lie 9.8 Å apart. There, at one mean-value k-point, away from Γ, VASP relaxed 17 defect structures with PBEsol, and then, with r²SCAN, the best at each charge that the defect held. A relaxation stops, often at its first step in the second functional, once it is predicted to gain under 4 meV more in the first or 8 meV in the second, and that gain is counted. One that runs out of steps may have up to 50 meV left. The size correction (after Kumagai and Oba) uses a static permittivity of 11.0 to 11.3 by axis. Of two sites it is on the one that is lowest at a charge of +1, by 0.17 eV in PBEsol. Its other charges were started only there, and on another site its levels may differ.", "Aligned by the mean electrostatic potential, HSE06's valence-band top lies 0.26 eV below r²SCAN's, and its conduction-band bottom 0.17 eV above r²SCAN's, whose gap is 1.04 eV with the supercell's settings. Unless it is said below, a deep level stays put while those edges move, so its depth changes by that edge's shift.", "At a charge of +1, it has 2 Be at 1.75 Å and 2 Ge at 2.23 Å, where P had 2 Be at 2.17 Å and 2 Ge at 2.33 Å. At a charge of 0, with one unpaired electron and 46% of the atoms' spin on one Ge, it has 2 Be at 1.67 Å and 1 Ge at 1.92 Å, where P had 2 Be at 2.17 Å and 2 Ge at 2.33 Å (of which 1 Ge is now 2.97 Å away), and lies 0.6 Å off the site. At a charge of −1, it has 2 Be at 1.64 to 1.66 Å and 1 Ge at 1.94 Å, where P had 2 Be at 2.17 Å and 2 Ge at 2.33 Å (of which 1 Ge is now 2.91 Å away), and lies 0.8 Å off the site.", "At a charge of −3 it or the atoms near it can rearrange, but the best such structure that was found misses being stable by 0.51 eV where it comes nearest: it has 2 Be at 1.48 Å, where P had 2 Be at 2.17 Å and 2 Ge at 2.33 Å (of which 2 Ge are now 2.77 to 2.82 Å away), and lies 1.1 Å off the site.", "These energies put the crystal 4 meV per atom above its competing phases of other formulas, which is within the functional's error, so it is taken as level with them, which narrows the chemical potentials' range or fixes them.", "At a charge of −1 the defect can capture a hole from the valence-band top, which frees 0.87 eV. The atoms then move, by 7.4 amu^½ Å in mass-weighted distance, and give 0.29 eV to phonons, so the emission peaks at 0.58 eV. By the forces that set off that motion, the phonons' mean energy is 33 meV, and so the Huang–Rhys factor is 9.0. That makes the band 0.23 eV wide at half its height in the cold, and 0.31 eV at 300 K. The two states' parabolas cross 0.28 eV up, which is the classical barrier to capture without light. Any error in HSE06's gap passes into these energies. Stiff modes rule the phonons' mean energy, and far softer ones the atoms' motion, so that Huang–Rhys factor can't be trusted. In our tests in GaN, this method's emission peaks were 0.15 to 0.9 eV too low.", "The size correction reaches 2.0 eV, so the energy at a charge of −3 is less sure. The level (+1/0) lies inside r²SCAN's own valence band, and would leave the gap if it moved with that edge to HSE06's. Only the nearest neighbours are listed, so longer bonds may be left out.", "The remaining notes are on the crystal's structure and ground state.", "At its size, the gap in r²SCAN is typically 20 to 40% too narrow, by our tests, and can be under half the real one."]}, "run_times": {"this_property": ["Our DFT code, r²SCAN single point, 2 runs (8 atoms): 6 s (72 k-points) and 11 s (245 k-points) on 4 vCPUs (AMD EPYC).", "Our DFT code, HSE06 single point with band energies (8 atoms, 5×5×5 k-mesh, bands at 3 k-points): 60 s on 16 vCPUs (AMD EPYC).", "Our DFT code, r²SCAN single point with band energies (8 atoms, 128 k-points, bands at 4 k-points): 6 s on 4 vCPUs (AMD EPYC 9R45).", "Our DFT code, r²SCAN DFPT Γ-point phonons, permittivity and Born charges with their ground state (8 atoms, 147 k-points, 9×9×9 k-mesh for the density and further k-points of its own for the field's response): 51 s on 16 vCPUs (AMD EPYC).", "pydefect, finite-size charge corrections, 19 runs: 2 to 4 s each on 4 vCPUs, summing to 54 s.", "Its runs, timed or not, include those on the perfect crystal, and any on an element, but not those behind its hull of competing phases."]}}